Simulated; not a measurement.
{"material": "Tl on AlN(000-1)", "family": "contacts to nitride semiconductors", "design": {"semiconductor": "AlN", "face": "(000-1)", "contact": "Tl"}, "name": "Tl on AlN(000-1)", "semiconductor": "AlN", "semiconductor_face": "(000-1)", "contact": "Tl", "contact_structure": "hcp", "contact_space_group": "P6_3/mmc", "spin": "none, so any magnetic order is left out", "terminating_element": null, "segregated_element": null, "method": "Periodic cells of alternating semiconductor and contact, each with two interfaces and its own orientation of the contact, which takes the strain. The learned potential PET-MAD chose each cell's endings and arrangement. Our DFT code then relaxed all but the semiconductor's middle in r²SCAN (PAW, 480 eV). A barrier joins r²SCAN's Fermi level to the bulk's HSE06 band edges through the electrostatic potential in that middle, with spin–orbit coupling in the valence edge. It is the named face's, and the interface energy is the mean of that face's and the opposite one's. The interface energy is against the bulk semiconductor and the strained contact, whose strain energy is the learned potential's, at the chemical potentials given, which are in the middle of any range that is left free, and against the pure element for any added atoms. That with no reservoir has each cell at the potentials that favour it least, of those that the two crystals allow. A relaxation has settled once its forces are under 0.12 eV/Å and the next step promises under 0.03 eV, or once they are under 0.35 eV/Å and two steps have gained under 0.03 eV.", "check_against_measurements": {"summary": "This method failed its comparison with measurements on such contacts. Against published electron barriers of 13 contacts on GaN and AlN, it was 1.16 eV off (root mean square), though studies of n-type and p-type layers differ by more than that among themselves. Within one study, the difference between two contacts was 1.00 eV off, which is worse than the 0.42 eV of predicting none. AlGaN₂, BN, most compounds and interface energies are unchecked. That comparison came before the search was made to favour stoichiometric faces, and a rerun of most of its cases was still worse than predicting none. The calculated gaps of GaN and AlN are 3.15 and 5.61 eV, against a measured 3.43 (Liu et al., MRS Proceedings) and 6.02 (Physical Review B 82, 075208, 2010). So these values are this method's, and aren't known to be a real contact's.", "properties": {}}, "notes": ["on this polar face the barrier is rough, as the potential's slope in the semiconductor's middle is followed in a straight line to the face", "every interface is clean and at 0 K; the search lets the outer 3 to 4 Å of each crystal mix, which for a reactive metal can take up most or all of the contact, as that may be only 11 Å thick", "the search is short and can miss the lowest arrangement, and the barriers have no image lowering or band bending", "the k-mesh is shifted to leave out the zone's centre, so states at a band's very edge aren't sampled; a negative barrier means that the Fermi level lies in the band, and its size is rough", "VASP supplied the band edges' small steps from the k-mesh to the true extrema, and the spin–orbit shift", "in choosing the cells, any more or less N than a stoichiometric face has was priced at whichever end of the semiconductor's range of chemical potentials favours it least", "the search could add or remove outer atoms, so the element that meets the contact needn't be the one that usually ends this face"], "electron_barrier_eV": 4.24, "hole_barrier_eV": 1.36, "hse06_band_gap_eV": 5.61, "interface_energy_J_per_m2": 2.16, "interface_energy_with_no_reservoir_J_per_m2": 2.16, "values_are": "means over the cells", "cells_without_a_result": 0, "barrier_standard_error_eV": 0.19, "barrier_standard_error_is": "from the 0.27 eV by which such a contact's cells usually scatter", "chemical_potentials_against_the_elements_eV": {"Al": -1.63, "N": -1.63, "Tl": 0.0}, "cells": [{"contact_face": "(0001)", "contact_strains_percent": [1.5, 1.5], "area_angstrom2": 33.4, "formula": "Al36N36Tl16", "electron_barrier_eV": 4.23, "hole_barrier_eV": 1.38, "interface_energy_J_per_m2": 2.16, "rough_electron_barrier_at_the_opposite_face_eV": 1.77, "k_mesh": [6, 6, 1], "largest_force_eV_per_angstrom": 0.086, "relaxation_settled": true, "thickest_mixed_layer_angstrom": 0.0, "contact_atoms": 16, "contact_atoms_over_3.6_angstrom_from_the_semiconductors": 9, "structure_from_the_learned_potential": {"lattice_angstrom": [[6.212, 0.0, 0.0], [3.106, 5.38, 0.0], [-3.546, -2.552, 36.821]], "species": ["Tl", "Tl", "Tl", "Tl", "Tl", "Tl", "Al", "Al", "Al", "Al", "N", "N", "N", "N", "Al", "Al", "Al", "Al", "N", "N", "N", "N", "Al", "Al", "Al", "Al", "N", "N", "N", "N", "Al", "Al", "Al", "Al", "N", "N", "N", "N", "Al", "Al", "Al", "Al", "N", "N", "N", "N", "Al", "Al", "Al", "Al", "N", "N", "N", "N", "Al", "Al", "Al", "Al", "N", "N", "N", "N", "Al", "Al", "Al", "Al", "N", "N", "N", "N", "Al", "Al", "Al", "Al", "N", "N", "N", "N", "Tl", "Tl", "Tl", "Tl", "Tl", "Tl", "Tl", "Tl", "Tl", "Tl"], "cartesian_positions_angstrom": [[2.188, 3.583, -15.559], [5.28, 1.82, -15.531], [2.219, 0.022, -15.52], [1.079, 1.764, -12.924], [4.214, 3.707, -12.912], [4.331, -0.0, -12.906], [9.32, 5.376, -10.26], [3.129, -0.002, -10.211], [4.653, 2.708, -10.208], [1.545, 2.671, -10.203], [6.216, 3.587, -9.666], [3.085, 3.589, -9.664], [1.563, 0.87, -9.664], [4.676, 0.915, -9.663], [3.102, 3.589, -7.728], [6.213, 3.587, -7.727], [4.666, 0.901, -7.728], [1.554, 0.888, -7.728], [7.764, 2.684, -7.188], [4.658, 2.695, -7.186], [3.114, -0.0, -7.188], [9.319, 5.378, -7.181], [0.002, -0.0, -5.255], [7.766, 2.687, -5.258], [6.215, 5.38, -5.257], [4.659, 2.69, -5.256], [4.66, 0.897, -4.697], [6.213, 3.586, -4.699], [1.554, 0.895, -4.697], [3.105, 3.585, -4.698], [4.659, 0.897, -2.781], [6.212, 3.586, -2.781], [1.553, 0.897, -2.781], [3.106, 3.586, -2.781], [0.0, 0.0, -2.193], [7.765, 2.69, -2.193], [6.212, 5.38, -2.193], [4.659, 2.69, -2.193], [0.0, 0.0, -0.294], [7.765, 2.69, -0.294], [6.212, 5.38, -0.294], [4.659, 2.69, -0.294], [4.659, 0.897, 0.294], [6.212, 3.586, 0.294], [1.553, 0.897, 0.294], [3.106, 3.586, 0.294], [4.659, 0.897, 2.193], [6.212, 3.586, 2.193], [1.553, 0.897, 2.193], [3.106, 3.586, 2.193], [0.0, 0.0, 2.781], [7.765, 2.69, 2.781], [6.212, 5.38, 2.781], [4.659, 2.69, 2.781], [0.001, 0.0, 4.685], [7.766, 2.69, 4.685], [6.213, 5.38, 4.685], [4.66, 2.69, 4.685], [4.659, 0.896, 5.271], [6.212, 3.586, 5.272], [1.554, 0.896, 5.272], [3.106, 3.586, 5.271], [4.66, 0.897, 7.175], [3.107, 3.587, 7.176], [1.554, 0.897, 7.177], [6.212, 3.587, 7.176], [6.212, 0.0, 7.757], [1.554, 2.69, 7.755], [3.107, 0.001, 7.756], [4.659, 2.69, 7.757], [1.555, 2.689, 9.662], [3.108, 5.379, 9.664], [6.213, 5.379, 9.664], [4.661, 2.69, 9.664], [1.554, 0.896, 10.218], [3.107, 3.586, 10.218], [6.214, 3.586, 10.219], [4.66, 0.896, 10.219], [4.66, 0.9, 12.568], [1.557, 0.905, 12.573], [3.116, 3.596, 12.573], [6.218, 3.587, 12.575], [1.77, 2.788, 15.607], [4.878, 4.59, 15.602], [4.888, 0.999, 15.791], [0.756, 1.06, 18.545], [3.834, 2.865, 18.523], [6.934, 4.621, 18.53]]}, "structure_relaxed_in_r2scan": {"lattice_angstrom": [[6.212, 0.0, 0.0], [3.106, 5.38, 0.0], [-3.035, -3.524, 36.592]], "species": ["Tl", "Tl", "Tl", "Tl", "Tl", "Tl", "Al", "Al", "Al", "Al", "N", "N", "N", "N", "Al", "Al", "Al", "Al", "N", "N", "N", "N", "Al", "Al", "Al", "Al", "N", "N", "N", "N", "Al", "Al", "Al", "Al", "N", "N", "N", "N", "Al", "Al", "Al", "Al", "N", "N", "N", "N", "Al", "Al", "Al", "Al", "N", "N", "N", "N", "Al", "Al", "Al", "Al", "N", "N", "N", "N", "Al", "Al", "Al", "Al", "N", "N", "N", "N", "Al", "Al", "Al", "Al", "N", "N", "N", "N", "Tl", "Tl", "Tl", "Tl", "Tl", "Tl", "Tl", "Tl", "Tl", "Tl"], "cartesian_positions_angstrom": [[2.281, 3.476, -15.449], [5.397, 1.67, -15.411], [2.325, -0.136, -15.399], [1.221, 1.646, -12.912], [4.325, 3.503, -12.928], [4.406, -0.127, -12.861], [9.307, 5.38, -10.299], [3.134, -0.003, -10.262], [4.647, 2.714, -10.251], [1.547, 2.669, -10.259], [6.218, 3.584, -9.666], [3.082, 3.592, -9.663], [1.563, 0.869, -9.664], [4.669, 0.925, -9.656], [3.098, 3.592, -7.75], [6.214, 3.587, -7.75], [4.665, 0.906, -7.747], [1.556, 0.887, -7.751], [7.764, 2.684, -7.176], [4.656, 2.7, -7.173], [3.114, 0.001, -7.174], [9.317, 5.382, -7.169], [0.0, 0.001, -5.262], [7.765, 2.688, -5.266], [6.214, 5.38, -5.264], [4.658, 2.694, -5.264], [4.66, 0.9, -4.689], [6.213, 3.587, -4.689], [1.555, 0.896, -4.689], [3.104, 3.587, -4.688], [4.659, 0.897, -2.781], [6.212, 3.586, -2.781], [1.553, 0.897, -2.781], [3.106, 3.586, -2.781], [0.0, 0.0, -2.193], [7.765, 2.69, -2.193], [6.212, 5.38, -2.193], [4.659, 2.69, -2.193], [0.0, 0.0, -0.294], [7.765, 2.69, -0.294], [6.212, 5.38, -0.294], [4.659, 2.69, -0.294], [4.659, 0.897, 0.294], [6.212, 3.586, 0.294], [1.553, 0.897, 0.294], [3.106, 3.586, 0.294], [4.659, 0.897, 2.193], [6.212, 3.586, 2.193], [1.553, 0.897, 2.193], [3.106, 3.586, 2.193], [0.0, 0.0, 2.781], [7.765, 2.69, 2.781], [6.212, 5.38, 2.781], [4.659, 2.69, 2.781], [0.0, 0.002, 4.691], [7.765, 2.691, 4.691], [6.212, 5.381, 4.691], [4.659, 2.692, 4.691], [4.659, 0.898, 5.261], [6.212, 3.588, 5.262], [1.553, 0.898, 5.262], [3.106, 3.588, 5.262], [4.659, 0.9, 7.173], [3.106, 3.589, 7.175], [1.553, 0.9, 7.175], [6.212, 3.59, 7.175], [6.211, 0.003, 7.739], [1.553, 2.693, 7.738], [3.107, 0.004, 7.739], [4.659, 2.692, 7.739], [1.552, 2.694, 9.655], [3.108, 5.382, 9.655], [6.211, 5.383, 9.656], [4.659, 2.696, 9.655], [1.553, 0.901, 10.196], [3.105, 3.589, 10.194], [6.212, 3.592, 10.195], [4.66, 0.901, 10.197], [4.64, 0.896, 12.554], [1.551, 0.918, 12.568], [3.114, 3.612, 12.57], [6.21, 3.581, 12.57], [1.726, 2.996, 15.725], [4.829, 4.752, 15.694], [4.796, 1.213, 15.84], [0.688, 1.153, 18.45], [3.742, 2.988, 18.507], [6.834, 4.727, 18.476]]}}, {"contact_face": "(0001)", "contact_strains_percent": [-0.4, -0.4], "area_angstrom2": 75.2, "formula": "Al81N81Tl35", "electron_barrier_eV": 4.26, "hole_barrier_eV": 1.35, "interface_energy_J_per_m2": 2.16, "rough_electron_barrier_at_the_opposite_face_eV": 1.62, "k_mesh": [4, 4, 1], "largest_force_eV_per_angstrom": 0.098, "relaxation_settled": true, "thickest_mixed_layer_angstrom": 0.0, "contact_atoms": 35, "contact_atoms_over_3.6_angstrom_from_the_semiconductors": 21, "structure_from_the_learned_potential": {"lattice_angstrom": [[9.318, 0.0, 0.0], [4.659, 8.069, 0.0], [0.982, 0.769, 36.793]], "species": ["Tl", "Tl", "Tl", "Tl", "Tl", "Tl", "Tl", "Tl", "Tl", "Tl", "Tl", "Tl", "Tl", "Tl", "Al", "Al", "Al", "Al", "Al", "Al", "Al", "Al", "Al", "N", "N", "N", "N", "N", "N", "N", "N", "N", "Al", "Al", "Al", "Al", "Al", "Al", "Al", "Al", "Al", "N", "N", "N", "N", "N", "N", "N", "N", "N", "Al", "Al", "Al", "Al", "Al", "Al", "Al", "Al", "Al", "N", "N", "N", "N", "N", "N", "N", "N", "N", "Al", "Al", "Al", "Al", "Al", "Al", "Al", "Al", "Al", "N", "N", "N", "N", "N", "N", "N", "N", "N", "Al", "Al", "Al", "Al", "Al", "Al", "Al", "Al", "Al", "N", "N", "N", "N", "N", "N", "N", "N", "N", "Al", "Al", "Al", "Al", "Al", "Al", "Al", "Al", "Al", "N", "N", "N", "N", "N", "N", "N", "N", "N", "Al", "Al", "Al", "Al", "Al", "Al", "Al", "Al", "Al", "N", "N", "N", "N", "N", "N", "N", "N", "N", "Al", "Al", "Al", "Al", "Al", "Al", "Al", "Al", "Al", "N", "N", "N", "N", "N", "N", "N", "N", "N", "Al", "Al", "Al", "Al", "Al", "Al", "Al", "Al", "Al", "N", "N", "N", "N", "N", "N", "N", "N", "N", "Tl", "Tl", "Tl", "Tl", "Tl", "Tl", "Tl", "Tl", "Tl", "Tl", "Tl", "Tl", "Tl", "Tl", "Tl", "Tl", "Tl", "Tl", "Tl", "Tl", "Tl"], "cartesian_positions_angstrom": [[4.207, 0.396, -15.617], [7.564, 1.57, -15.624], [11.556, 6.145, -15.625], [8.237, 5.055, -15.613], [4.938, 3.809, -15.602], [5.503, 7.29, -15.604], [1.57, 2.702, -15.522], [6.224, 0.036, -13.03], [7.435, 6.952, -12.916], [6.965, 3.579, -12.907], [4.259, 5.668, -12.911], [10.272, 4.647, -12.898], [3.541, 2.268, -12.892], [9.51, 1.208, -12.895], [10.872, 2.688, -10.255], [6.215, 5.378, -10.242], [9.339, 5.357, -10.212], [9.33, 0.026, -10.217], [4.632, 2.683, -10.214], [7.752, 2.697, -10.211], [3.123, 5.389, -10.204], [7.767, 8.05, -10.207], [6.214, 0.0, -10.193], [9.315, 3.566, -9.66], [7.764, 0.904, -9.662], [1.574, 0.901, -9.659], [10.882, 6.275, -9.661], [4.654, 0.887, -9.661], [3.092, 3.6, -9.659], [7.78, 6.248, -9.66], [6.185, 3.586, -9.662], [4.678, 6.3, -9.661], [9.319, 3.579, -7.727], [1.558, 0.9, -7.727], [3.1, 3.589, -7.727], [7.766, 0.9, -7.724], [10.874, 6.275, -7.723], [7.767, 6.267, -7.724], [6.203, 3.588, -7.726], [4.667, 6.283, -7.725], [4.656, 0.896, -7.724], [7.759, 2.692, -7.185], [4.653, 2.688, -7.183], [9.32, 0.006, -7.184], [6.212, 0.0, -7.186], [9.323, 5.374, -7.186], [3.113, 5.383, -7.185], [7.767, 8.063, -7.185], [10.872, 2.689, -7.177], [6.212, 5.378, -7.179], [0.002, 0.002, -5.256], [10.871, 2.689, -5.254], [12.426, 5.381, -5.256], [7.766, 8.067, -5.256], [4.657, 2.689, -5.255], [6.213, 5.379, -5.254], [10.872, 8.069, -5.256], [7.764, 2.691, -5.256], [9.32, 5.377, -5.256], [7.764, 0.897, -4.699], [9.317, 3.585, -4.697], [10.871, 6.275, -4.699], [1.554, 0.895, -4.697], [3.105, 3.588, -4.697], [4.66, 6.278, -4.698], [4.659, 0.895, -4.699], [6.21, 3.585, -4.698], [7.767, 6.274, -4.698], [7.765, 0.897, -2.781], [9.318, 3.586, -2.781], [10.871, 6.276, -2.781], [1.553, 0.897, -2.781], [3.106, 3.586, -2.781], [4.659, 6.276, -2.781], [4.659, 0.897, -2.781], [6.212, 3.586, -2.781], [7.765, 6.276, -2.781], [0.0, 0.0, -2.193], [10.871, 2.69, -2.193], [12.424, 5.38, -2.193], [7.765, 8.069, -2.193], [4.659, 2.69, -2.193], [6.212, 5.38, -2.193], [10.871, 8.069, -2.193], [7.765, 2.69, -2.193], [9.318, 5.38, -2.193], [0.0, 0.0, -0.294], [10.871, 2.69, -0.294], [12.424, 5.38, -0.294], [7.765, 8.069, -0.294], [4.659, 2.69, -0.294], [6.212, 5.38, -0.294], [10.871, 8.069, -0.294], [7.765, 2.69, -0.294], [9.318, 5.38, -0.294], [7.765, 0.897, 0.294], [9.318, 3.586, 0.294], [10.871, 6.276, 0.294], [1.553, 0.897, 0.294], [3.106, 3.586, 0.294], [4.659, 6.276, 0.294], [4.659, 0.897, 0.294], [6.212, 3.586, 0.294], [7.765, 6.276, 0.294], [7.765, 0.897, 2.193], [9.318, 3.586, 2.193], [10.871, 6.276, 2.193], [1.553, 0.897, 2.193], [3.106, 3.586, 2.193], [4.659, 6.276, 2.193], [4.659, 0.897, 2.193], [6.212, 3.586, 2.193], [7.765, 6.276, 2.193], [0.0, 0.0, 2.781], [10.871, 2.69, 2.781], [12.424, 5.38, 2.781], [7.765, 8.069, 2.781], [4.659, 2.69, 2.781], [6.212, 5.38, 2.781], [10.871, 8.069, 2.781], [7.765, 2.69, 2.781], [9.318, 5.38, 2.781], [-0.001, 0.003, 4.685], [10.875, 2.69, 4.685], [12.425, 5.381, 4.684], [7.764, 8.067, 4.685], [4.66, 2.688, 4.685], [6.212, 5.379, 4.684], [10.871, 8.07, 4.684], [7.767, 2.691, 4.685], [9.319, 5.378, 4.684], [7.762, 0.899, 5.271], [9.322, 3.584, 5.27], [10.871, 6.276, 5.269], [1.553, 0.896, 5.27], [3.11, 3.588, 5.271], [4.659, 6.279, 5.269], [4.657, 0.894, 5.268], [6.212, 3.586, 5.268], [7.766, 6.272, 5.27], [6.213, 3.587, 7.171], [1.554, 0.897, 7.173], [4.654, 0.89, 7.172], [4.656, 6.285, 7.172], [9.327, 3.586, 7.173], [10.872, 6.277, 7.172], [7.764, 6.264, 7.174], [3.117, 3.59, 7.175], [7.757, 0.903, 7.176], [7.759, 8.056, 7.748], [9.312, 0.011, 7.751], [1.566, 2.691, 7.75], [6.202, 5.378, 7.75], [4.667, 2.681, 7.749], [7.769, 2.699, 7.751], [12.426, 5.385, 7.754], [10.865, 8.069, 7.755], [9.323, 5.376, 7.754], [7.743, 8.039, 9.651], [9.306, 0.034, 9.656], [1.592, 2.683, 9.656], [6.189, 5.377, 9.655], [4.675, 2.667, 9.654], [7.778, 2.711, 9.658], [12.431, 5.396, 9.661], [9.331, 5.366, 9.663], [10.858, 8.066, 9.664], [10.872, 6.276, 10.218], [3.142, 3.6, 10.218], [7.761, 6.24, 10.219], [7.74, 0.918, 10.222], [4.639, 0.879, 10.229], [4.658, 6.299, 10.233], [9.343, 3.577, 10.234], [1.555, 0.896, 10.239], [6.212, 3.585, 10.253], [4.24, 4.064, 12.329], [7.61, 5.079, 12.336], [6.81, 1.627, 12.354], [3.537, 0.659, 12.438], [4.98, 7.367, 12.454], [10.087, 2.778, 12.456], [10.885, 6.287, 12.543], [5.906, 4.57, 15.41], [9.244, 5.722, 15.459], [2.573, 3.405, 15.496], [5.287, 1.14, 15.537], [12.564, 6.887, 15.524], [6.616, 7.99, 15.524], [8.592, 2.238, 15.578], [8.547, 7.722, 18.39], [7.212, 0.797, 18.41], [1.238, 1.948, 18.404], [7.871, 4.272, 18.35], [4.548, 3.127, 18.387], [11.185, 5.406, 18.366], [5.207, 6.546, 18.381]]}, "structure_relaxed_in_r2scan": {"lattice_angstrom": [[9.318, 0.0, 0.0], [4.659, 8.069, 0.0], [1.077, 1.209, 36.376]], "species": ["Tl", "Tl", "Tl", "Tl", "Tl", "Tl", "Tl", "Tl", "Tl", "Tl", "Tl", "Tl", "Tl", "Tl", "Al", "Al", "Al", "Al", "Al", "Al", "Al", "Al", "Al", "N", "N", "N", "N", "N", "N", "N", "N", "N", "Al", "Al", "Al", "Al", "Al", "Al", "Al", "Al", "Al", "N", "N", "N", "N", "N", "N", "N", "N", "N", "Al", "Al", "Al", "Al", "Al", "Al", "Al", "Al", "Al", "N", "N", "N", "N", "N", "N", "N", "N", "N", "Al", "Al", "Al", "Al", "Al", "Al", "Al", "Al", "Al", "N", "N", "N", "N", "N", "N", "N", "N", "N", "Al", "Al", "Al", "Al", "Al", "Al", "Al", "Al", "Al", "N", "N", "N", "N", "N", "N", "N", "N", "N", "Al", "Al", "Al", "Al", "Al", "Al", "Al", "Al", "Al", "N", "N", "N", "N", "N", "N", "N", "N", "N", "Al", "Al", "Al", "Al", "Al", "Al", "Al", "Al", "Al", "N", "N", "N", "N", "N", "N", "N", "N", "N", "Al", "Al", "Al", "Al", "Al", "Al", "Al", "Al", "Al", "N", "N", "N", "N", "N", "N", "N", "N", "N", "Al", "Al", "Al", "Al", "Al", "Al", "Al", "Al", "Al", "N", "N", "N", "N", "N", "N", "N", "N", "N", "Tl", "Tl", "Tl", "Tl", "Tl", "Tl", "Tl", "Tl", "Tl", "Tl", "Tl", "Tl", "Tl", "Tl", "Tl", "Tl", "Tl", "Tl", "Tl", "Tl", "Tl"], "cartesian_positions_angstrom": [[4.218, 0.38, -15.598], [7.576, 1.566, -15.533], [11.542, 6.087, -15.566], [8.174, 5.103, -15.522], [4.907, 3.761, -15.513], [5.524, 7.262, -15.512], [1.518, 2.677, -15.462], [6.288, 0.046, -13.04], [7.592, 6.975, -12.891], [6.984, 3.578, -12.9], [4.298, 5.83, -12.881], [10.323, 4.663, -12.881], [3.644, 2.335, -12.9], [9.58, 1.25, -12.862], [10.858, 2.693, -10.28], [6.215, 5.373, -10.291], [9.345, 5.37, -10.26], [9.317, 0.025, -10.269], [4.629, 2.677, -10.254], [7.751, 2.706, -10.266], [3.125, 5.388, -10.259], [7.759, 8.052, -10.254], [6.211, 0.01, -10.255], [9.309, 3.582, -9.655], [7.759, 0.913, -9.668], [1.564, 0.902, -9.662], [10.889, 6.287, -9.667], [4.649, 0.883, -9.663], [3.088, 3.598, -9.662], [7.778, 6.251, -9.661], [6.178, 3.583, -9.659], [4.678, 6.299, -9.658], [9.314, 3.586, -7.747], [1.554, 0.899, -7.749], [3.098, 3.591, -7.749], [7.762, 0.904, -7.753], [10.877, 6.28, -7.751], [7.767, 6.267, -7.749], [6.199, 3.588, -7.749], [4.666, 6.285, -7.748], [4.654, 0.892, -7.749], [7.756, 2.695, -7.174], [4.648, 2.687, -7.175], [9.315, 0.009, -7.174], [6.212, 0.004, -7.176], [9.325, 5.38, -7.174], [3.111, 5.385, -7.175], [7.762, 8.063, -7.175], [10.867, 2.691, -7.172], [6.211, 5.379, -7.169], [-0.001, 0.003, -5.265], [10.869, 2.69, -5.263], [12.425, 5.382, -5.265], [7.763, 8.067, -5.265], [4.655, 2.689, -5.265], [6.211, 5.38, -5.262], [10.87, 8.071, -5.265], [7.762, 2.692, -5.264], [9.32, 5.38, -5.264], [7.764, 0.898, -4.69], [9.316, 3.587, -4.69], [10.872, 6.278, -4.69], [1.553, 0.897, -4.69], [3.104, 3.588, -4.69], [4.659, 6.279, -4.69], [4.657, 0.896, -4.691], [6.208, 3.586, -4.69], [7.765, 6.275, -4.69], [7.765, 0.897, -2.781], [9.318, 3.586, -2.781], [10.871, 6.276, -2.781], [1.553, 0.897, -2.781], [3.106, 3.586, -2.781], [4.659, 6.276, -2.781], [4.659, 0.897, -2.781], [6.212, 3.586, -2.781], [7.765, 6.276, -2.781], [0.0, 0.0, -2.193], [10.871, 2.69, -2.193], [12.424, 5.38, -2.193], [7.765, 8.069, -2.193], [4.659, 2.69, -2.193], [6.212, 5.38, -2.193], [10.871, 8.069, -2.193], [7.765, 2.69, -2.193], [9.318, 5.38, -2.193], [0.0, 0.0, -0.294], [10.871, 2.69, -0.294], [12.424, 5.38, -0.294], [7.765, 8.069, -0.294], [4.659, 2.69, -0.294], [6.212, 5.38, -0.294], [10.871, 8.069, -0.294], [7.765, 2.69, -0.294], [9.318, 5.38, -0.294], [7.765, 0.897, 0.294], [9.318, 3.586, 0.294], [10.871, 6.276, 0.294], [1.553, 0.897, 0.294], [3.106, 3.586, 0.294], [4.659, 6.276, 0.294], [4.659, 0.897, 0.294], [6.212, 3.586, 0.294], [7.765, 6.276, 0.294], [7.765, 0.897, 2.193], [9.318, 3.586, 2.193], [10.871, 6.276, 2.193], [1.553, 0.897, 2.193], [3.106, 3.586, 2.193], [4.659, 6.276, 2.193], [4.659, 0.897, 2.193], [6.212, 3.586, 2.193], [7.765, 6.276, 2.193], [0.0, 0.0, 2.781], [10.871, 2.69, 2.781], [12.424, 5.38, 2.781], [7.765, 8.069, 2.781], [4.659, 2.69, 2.781], [6.212, 5.38, 2.781], [10.871, 8.069, 2.781], [7.765, 2.69, 2.781], [9.318, 5.38, 2.781], [0.0, 0.003, 4.691], [10.876, 2.692, 4.693], [12.428, 5.381, 4.691], [7.765, 8.07, 4.692], [4.663, 2.688, 4.692], [6.214, 5.38, 4.693], [10.871, 8.068, 4.691], [7.768, 2.69, 4.692], [9.321, 5.381, 4.692], [7.764, 0.897, 5.262], [9.321, 3.588, 5.26], [10.876, 6.275, 5.262], [1.554, 0.9, 5.262], [3.114, 3.589, 5.262], [4.662, 6.281, 5.26], [4.66, 0.894, 5.264], [6.215, 3.586, 5.26], [7.767, 6.277, 5.26], [6.22, 3.584, 7.174], [1.552, 0.906, 7.176], [4.658, 0.887, 7.18], [4.664, 6.286, 7.173], [9.324, 3.59, 7.173], [10.88, 6.273, 7.176], [7.768, 6.275, 7.173], [3.126, 3.59, 7.177], [7.761, 0.898, 7.175], [7.754, 8.066, 7.739], [9.315, 0.01, 7.742], [1.568, 2.706, 7.733], [6.212, 5.38, 7.727], [4.674, 2.678, 7.741], [7.774, 2.689, 7.737], [12.438, 5.384, 7.747], [10.871, 8.063, 7.749], [9.325, 5.383, 7.736], [7.726, 8.059, 9.655], [9.314, 0.032, 9.661], [1.579, 2.725, 9.642], [6.218, 5.376, 9.639], [4.696, 2.664, 9.658], [7.773, 2.692, 9.657], [12.457, 5.383, 9.668], [9.328, 5.381, 9.653], [10.859, 8.052, 9.672], [10.889, 6.258, 10.207], [3.158, 3.591, 10.206], [7.767, 6.258, 10.218], [7.743, 0.9, 10.21], [4.637, 0.864, 10.206], [4.686, 6.304, 10.2], [9.323, 3.591, 10.225], [1.538, 0.935, 10.209], [6.234, 3.596, 10.223], [4.201, 3.591, 12.428], [7.783, 4.532, 12.209], [7.363, 1.031, 12.533], [4.052, 0.112, 12.428], [5.234, 6.725, 12.464], [10.432, 2.068, 12.416], [11.006, 5.783, 12.52], [5.666, 4.848, 15.301], [8.954, 6.058, 15.223], [2.199, 3.714, 15.299], [4.967, 1.506, 15.251], [12.31, 7.166, 15.281], [6.279, 8.253, 15.238], [8.287, 2.626, 15.271], [8.35, 7.959, 18.012], [7.03, 1.014, 17.995], [1.068, 2.088, 18.057], [7.738, 4.461, 18.106], [4.319, 3.402, 18.034], [10.992, 5.644, 18.047], [5.019, 6.739, 18.066]]}}], "run_times": ["structure search with the learned potential PET-MAD, 2 runs (88 to 197 atoms): 326 to 591 s each on 16 vCPUs (AMD EPYC, Intel Xeon).", "r²SCAN relaxation in our DFT code, 2 runs (88 to 197 atoms): 531 to 615 s each on 16 vCPUs (Intel Xeon).", "r²SCAN single point in our DFT code (88 atoms): 359 s on 16 vCPUs (Intel Xeon).", "r²SCAN single point in our DFT code (197 atoms): 334 s on 16 vCPUs (Intel Xeon)."]}